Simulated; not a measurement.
{"formula": "BiNb4Se8", "space_group": "Imm2", "property": "Bader charges", "method": {"name": "r²SCAN, with Bader's analysis of the density", "program": "our DFT code", "known_error": "In our tests on over 100 crystals, our DFT code's and VASP's mean charges of an element differed by 0.01 e in the median, and by about 0.3 e at most, in perchlorates, where our DFT code's match a calculation with all the electrons."}, "notes": ["Sites are numbered by element in the order of the structure's list, and are given only where an element's atoms differ by 0.05 e or more.", "A Bader charge is not an oxidation state: in a salt it's usually smaller, and in an alloy it also counts how the atoms share the space.", "Our own script averages the atoms' charges, and gives any maximum of the density on a bond between two like atoms of a non-metal or metalloid to those atoms.", "Electrons between the atoms, as in an electride, count as an atom's unless the density has a maximum there.", "The values leave out spin–orbit coupling."], "caution": "The crystal's structure or ground state is in some doubt; see the notes after the results.", "structure": {"cell": {"a": 7.449, "b": 7.876, "c": 10.645}, "sites": [["Bi", "2a", 0, 0, 0], ["Nb", "4c", 0.1909, 0, 0.4281], ["Nb", "4d", 0, 0.2159, 0.6248], ["Se", "4c", 0.2499, 0, 0.6652], ["Se", "4c", 0.2759, 0, 0.1645], ["Se", "4d", 0, 0.2653, 0.3913], ["Se", "4d", 0, 0.3073, 0.8801]], "relaxed_in": "r²SCAN", "starting_structure": "a calculated one from the Alexandria database"}, "values": {"mean_charges_e": {"Bi": 1.01, "Nb": 1.4, "Se": -0.83}, "charges_of_unlike_sites_e": {"Nb1": 1.32, "Nb2": 1.47, "Se1": -0.86, "Se2": -0.81, "Se3": -0.83, "Se4": -0.8}, "mean_basin_volumes_Å3": {"Bi": 27.3, "Nb": 14.8, "Se": 28.2}}, "ground_state": {"method": "r²SCAN", "program": "our DFT code", "energy_above_hull_meV_per_atom": 98, "magnetic_order": "ferromagnetic"}, "notes_on_the_results": {"notes": ["The remaining notes are on the crystal's structure and ground state.", "The crystal's relaxation began in space group F-43m with 13 atoms in the primitive cell, and didn't keep that symmetry.", "DFT often gives a metal weak moments that the real one lacks, so this one's may not be real."]}, "run_times": {"this_property": ["Our DFT code, r²SCAN single point with Bader charges (13 atoms, 432 k-points, spin-polarised): 1.8 min on 16 vCPUs (Intel Xeon)."]}}